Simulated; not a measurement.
{"formula": "AcCo4O8", "space_group": "C2/m", "property": "magnetic ordering temperature, exchange couplings and magnons", "method": {"name": "r²SCAN+U (U = 2.3 eV on Co) fit to collinear orders' energies, with a classical Monte Carlo", "program": "The DFT code and UppASD 6.0.2", "known_error": "On oxides and fluorides with a U it was mostly too low, and came within a quarter of the measured ordering temperature for 7 of 9 in our first test but only 1 of 11 in a second, where it gave 0.1 to 2 times the measured one, and it was far too high for a ferromagnetic iodide."}, "notes": ["These values belong to the calculated collinear order, which may well not be the real one, and another order would have others.", "The couplings are from the energies of collinear orders, with the relaxed crystal held. 14 runs were made, in cells of up to 52 atoms. The k-meshes have 16 to 32 points.", "The magnons are from linear spin-wave theory without anisotropy.", "The Curie–Weiss temperature is much rougher than an ordering temperature, and can have the wrong sign where couplings compete.", "A coupling's neighbours are the number of such pairs that an atom of its first site has, on average.", "With the same couplings, quantum spins S would have mean-field and Curie–Weiss temperatures (S + 1)/S times as large as these classical ones.", "With a U the couplings and magnons may still be too strong. Classical spins order too low, which can hide that in the temperature.", "An element's sites are numbered as they come in the structure.", "The values leave out spin–orbit coupling.", "The remaining notes are on the crystal's structure and ground state.", "In our tests on oxides, the gap in r²SCAN with a U missed measured ones by 0.5 eV on average, and was about as often too wide as too narrow.", "r²SCAN+U can choose the wrong magnetic order, or give one to a crystal that really has none.", "With a U, an order of the d orbitals can distort a crystal far more than it really does."], "caution": "Some of these results are doubtful; see the notes after them.", "values": {"neel_temperature_K": 24, "mean_field_temperature_K": 38, "curie_weiss_temperature_K": 36, "model_keeps_the_order": true, "magnon_bandwidth_meV": 30, "fastest_magnon_speed_km_per_s": 2.4, "slowest_magnon_speed_km_per_s": 0.61, "mean_spins_with_what_they_induce_μB": {"Co1": 1.0}, "chief_couplings": [{"pair": "Co1–Co1", "distance_Å": 5.63, "neighbours": 4, "spins": "parallel", "J_meV": 1.84}, {"pair": "Co1–Co1", "distance_Å": 5.63, "neighbours": 2, "spins": "parallel", "J_meV": 1.08}, {"pair": "Co1–Co1", "distance_Å": 6.67, "neighbours": 4, "spins": "opposed", "J_meV": -0.05}, {"pair": "Co1–Co1", "distance_Å": 6.76, "neighbours": 2, "spins": "opposed", "J_meV": -0.05}, {"pair": "Co1–Co1", "distance_Å": 8.64, "neighbours": 2, "spins": "opposed", "J_meV": -0.03}]}, "structure": {"cell": {"a": 9.729, "b": 5.634, "c": 6.759, "beta": 119.94}, "sites": [["Co", "2a", 0, 0, 0], ["Co", "2b", 0, 0.5, 0], ["Co", "4e", 0.25, 0.25, 0], ["Ac", "2c", 0, 0, 0.5], ["O", "4i", 0.2208, 0, 0.1645], ["O", "4i", 0.2747, 0, 0.8298], ["O", "8j", 0.0233, 0.2478, 0.8299]], "relaxed_in": "r²SCAN+U (U = 2.3 eV on Co)", "starting_structure": "a guess, made by putting other elements into another crystal's structure, and relaxing or resizing it with learned potentials"}, "ground_state": {"method": "r²SCAN+U", "program": "dft", "energy_above_hull_meV_per_atom": 36, "magnetic_order": "antiferromagnetic", "kind_of_order_is_decided_in_this_method": false}, "notes_on_the_results": {"notes": ["They are fitted to E = −Σ J e·e over pairs of unit vectors, so a positive J favours parallel spins. There are 5 couplings, out to 8.6 Å, which take in those of longer bonds. The fit misses the energies by 0.00 meV per spin, where those energies span 7.6 meV per spin.", "All of one atom's couplings add up to: Co1 +9.87 meV. In such a sum each counts as positive where it favours this order. In the model, parallel spins lie 0.34 meV per spin above this order, with the structure held.", "In the model this order is stable against every small turn, so no spiral, canting or other order lies lower.", "In one direction its order has next to no stiffness, since its layers or chains are hardly coupled or since couplings cancel, and a lone layer or chain of such spins never quite orders. So the Monte Carlo's figure is only an estimate: the temperature at which the order spreads across the finite sample that was simulated, or across one of its layers. Whether and where the real crystal orders would depend on its anisotropy and on quantum fluctuations, which are left out.", "The remaining notes are on the crystal's structure and ground state.", "The crystal's relaxation began in space group R-3m with 13 atoms in the primitive cell, and didn't keep that symmetry.", "The magnetic order is undecided, since the lowest states are too close to rank with confidence."]}, "run_times": {"this_property": ["r²SCAN+U single point, 14 runs (spin-polarised): from 40 s (26 atoms, 32 k-points) to 7.8 min (52 atoms, 16 k-points) on 16 vCPUs, summing to 50 min.", "UppASD, classical Heisenberg Monte Carlo temperature scan with the model's ground state and spin waves (2 spins and 14 couplings per cell, supercells of some thousands of spins): 63 s on 16 vCPUs (AMD EPYC).", "Together these used 14 vCPU-hours."]}}